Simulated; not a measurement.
{"formula": "BaLa2ZnS5", "space_group": "I4/mcm", "property": "Seebeck coefficient against doping and temperature", "of": {"carriers": "electrons"}, "method": {"name": "Boltzmann equation at a constant relaxation time, on r²SCAN's bands with spin–orbit coupling", "program": "The DFT code and BoltzTraP2 26.3.1"}, "notes": ["BoltzTraP2 interpolated the bands from 70 k-points that symmetry leaves distinct, and misses further points near the edges by about 2 meV.", "Each mass is that of one parabolic band with as many electrons and the same conductivity or Seebeck coefficient.", "While one sign of carrier conducts, the coefficient depends on how the relaxation time changes with energy, and not on its length. The second set of values has scattering in proportion to the density of states, which in doped crystals missed measurements by more, nearly always falling short, and sometimes had the wrong sign.", "The highest power factor is sought among the dopings of 10¹⁷ to 10²¹ per cm³ that give the coefficient the carriers' own sign, and leave the Fermi level within 0.5 eV of the gap.", "Doping only moves the Fermi level in the static crystal's bands, which is crude at 10²¹ per cm³. Phonon drag and polarons are left out, and whether the crystal can be so doped or so heated isn't calculated.", "The remaining notes are on the crystal's structure and ground state.", "The gap in r²SCAN is typically 20 to 30% too narrow, by our tests."], "caution": "Some of these results are doubtful; see the notes after them.", "values": {"net_doping_per_cm3": [1e+18, 1e+19, 1e+20, 1e+21], "seebeck_coefficient_microvolt_per_K": {"300 K": [-426, -234, -84, -24], "600 K": [-524, -328, -152, -42], "900 K": [-584, -387, -201, -53]}, "seebeck_coefficient_with_scattering_by_density_of_states_microvolt_per_K": {"300 K": [-369, -182, -41, -9], "600 K": [-458, -262, -86, -4], "900 K": [-511, -314, -128, -3]}, "seebeck_coefficient_by_axis_microvolt_per_K": {"a": {"300 K": [-428, -236, -87, -26], "600 K": [-529, -333, -159, -44], "900 K": [-591, -394, -208, -55]}, "c": {"300 K": [-416, -224, -66, 69], "600 K": [-493, -296, -109, 50], "900 K": [-534, -336, -142, 10]}}, "conductivity_over_relaxation_time_1e18_per_ohm_m_s": {"300 K": [0.049, 0.48, 4.3, 23], "600 K": [0.043, 0.42, 3.9, 22], "900 K": [0.036, 0.36, 3.3, 20]}, "conductivity_over_relaxation_time_by_axis_1e18_per_ohm_m_s": {"a": {"300 K": [0.06, 0.6, 5.5, 34], "600 K": [0.055, 0.54, 5.0, 32], "900 K": [0.048, 0.48, 4.5, 28]}, "c": {"300 K": [0.025, 0.24, 1.9, 1.3], "600 K": [0.019, 0.19, 1.5, 1.7], "900 K": [0.013, 0.13, 1.1, 2.0]}}, "undoped_seebeck_coefficient_microvolt_per_K": {"900 K": -259}, "undoped_seebeck_coefficient_with_scattering_by_density_of_states_microvolt_per_K": {"900 K": -781}, "undoped_seebeck_coefficient_by_axis_microvolt_per_K": {"a": {"900 K": -411}, "c": {"900 K": 348}}, "undoped_conductivity_over_relaxation_time_1e18_per_ohm_m_s": {"900 K": 5.7e-05}, "undoped_conductivity_over_relaxation_time_by_axis_1e18_per_ohm_m_s": {"a": {"900 K": 6.8e-05}, "c": {"900 K": 3.4e-05}}, "undoped_carriers_of_each_sign_per_cm3": {"900 K": 980000000000000.0}, "fermi_level_above_the_conduction_band_bottom_eV": {"300 K": [-0.06, 0.0, 0.12, 0.39], "600 K": [-0.19, -0.06, 0.09, 0.38], "900 K": [-0.34, -0.16, 0.05, 0.36]}, "conductivity_mass_in_electron_masses": {"300 K": [0.58, 0.59, 0.66, 1.2], "600 K": [0.66, 0.66, 0.73, 1.3], "900 K": [0.77, 0.78, 0.85, 1.4]}, "seebeck_mass_in_electron_masses": {"300 K": [0.59, 0.59, 0.63, 0.8], "600 K": [0.63, 0.64, 0.67, 0.7], "900 K": [0.67, 0.68, 0.7, 0.6]}, "highest_power_factor_over_relaxation_time_1e10_W_per_m_K2_s": {"300 K": 3.3, "600 K": 9.0, "900 K": 14}, "doping_at_that_power_factor_per_cm3": {"300 K": 4e+19, "600 K": 1e+20, "900 K": 2e+20}, "seebeck_coefficient_at_that_power_factor_microvolt_per_K": {"300 K": -134, "600 K": -133, "900 K": -156}, "gap_of_these_bands_eV": 1.85}, "structure": {"cell": {"a": 8.009, "c": 13.671}, "sites": [["Ba", "4a", 0, 0, 0.25], ["La", "8h", 0.1632, 0.6632, 0], ["Zn", "4b", 0, 0.5, 0.25], ["S", "4c", 0, 0, 0], ["S", "16l", 0.1495, 0.6495, 0.3633]], "relaxed_in": "r²SCAN", "starting_structure": "a measured one from the Crystallography Open Database"}, "ground_state": {"method": "r²SCAN", "program": "dft", "energy_above_hull_meV_per_atom": 0, "magnetic_order": "none"}, "notes_on_the_results": {"notes": ["The bands have a gap of 1.85 eV, against a gap of 1.86 eV without spin–orbit coupling. r²SCAN puts empty f bands too low and filled ones too high, so these results would be unreliable if the narrow f bands of La lay near a band edge, which this calculation doesn't tell.", "Within 0.3 eV of their bottom, the conduction bands have minima at the zone-boundary point k = (0, 0, 1) (one valley). Here k is in the reciprocal axes of the conventional cell. Valleys with a barrier of under 15 meV between them count as one.", "The undoped values hang on the gap, and the coefficient above all on the assumption that electrons and holes have the same relaxation time. At 900 K they hold only for a perfect crystal, since a real one's defects can outnumber so few carriers. At 900 K the coefficient can be tens of μV/K off, since the sums count no state over 18 kT from the Fermi level. At 300 and 600 K the gap is too wide for the sums to give them.", "The values without an axis are for grains of all orientations side by side. It can conduct under 5% as well along c as it does at best, so the coefficient there is of little use."], "on_the_method": {"known_error": "In our only tests with gaps over 1 eV in r²SCAN, on three oxides and TiCoSb, whose gaps reach 2.2 eV, it fell short of all 14 measured coefficients, typically by a third."}}, "run_times": {"this_property": ["r²SCAN+SOC single point with band energies, 3 runs (18 atoms, 3×3×3 k-mesh): from 22 s (bands at 18 k-points) to 46 s (bands at 58 k-points) on 16 vCPUs (AMD EPYC), summing to 91 s.", "BoltzTraP2, band interpolation and Boltzmann transport (18 atoms, 12 bands, 70 irreducible k-points): 3 s on 4 vCPUs (AMD EPYC).", "BoltzTraP2, band interpolation and search for valleys (18 atoms, 12 bands, 70 irreducible k-points): 2 s on 4 vCPUs (AMD EPYC).", "Together these used 25 vCPU-minutes."]}}